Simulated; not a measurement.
{"step": "H2* → 2 H*", "covered_by": "(Cp)*, 4 in the cell, or 2.3 a nm²", "abbreviations": {"Cp": "cyclopentadienyl, C5H5"}, "face": "Mo(110)", "about": "Part of a network of reactions for the thermal atomic layer deposition of Mo on itself. The slab was cut from the crystal at rev-vdW-DF2's lattice (a = 3.149 Å), and is 6.7 Å thick, with its lowest 50% of atoms held. In rev-vdW-DF2's tests of this slab with Cl, CO and an adatom, a finer k-mesh than the energies' moved an energy of adsorption by up to 0.03 eV (1.5%), a wider cell (where the site was the same) by 0.02 eV (0.8%), and more held layers by 0.02 eV (0.9%), where the percentages are of those energies' mean size. ", "method": "Plane-wave PAW DFT in our DFT code. rev-vdW-DF2 made the structures and vibrations, from starts that learned potentials proposed, and r²SCAN+rVV10, optB88-vdW and RPBE are single points on those structures. optB88-vdW is close kin to rev-vdW-DF2, so their agreement shows little. RPBE has no dispersion, so it binds large fragments too weakly, to the slab and to each other. A star marks what is adsorbed. Energies are electronic, with no zero-point energy unless they say so. PET-MAD ran with D3 dispersion. The slab is Mo100, with its lowest 50 atoms held, in a cell of 1.75 nm² by 22.5 Å, with a dipole correction. Its k-mesh is 2×2 shifted for structures and 3×3 for energies, which are extrapolated from a Gaussian smearing of 0.2 eV. Each energy had a search for lower electronic states. rev-vdW-DF2's also tested for a magnet, and the other methods have spin only where it found one. In a bond or a structure the slab's atoms are marked (s) and the layer's (l), and z is from the slab's highest atom under the layer alone. Atoms count as bonded within 1.22 times the sum of their covalent radii plus 0.1 Å, and hollows of different stacking aren't told apart. Wavenumbers are with the slab held still, so by the reduced mass the stretch of a bond to one of its atoms is too low, by up to about half where that atom is much the lighter. The layer is held still too, so the stretch of a heavy atom's bond to one of its light atoms can be several times too low. The layer's copies are spectators, and whatever the equation names is added to them. Every structure has that same count, which stay whole on the slab but are arranged anew, and its energy is taken against the layer alone, as its own search arranged it, which needn't be the lowest way. What is added can squeeze the spectators into the rest of a small cell, which can cost more than on a wide face at this coverage. Only a metal atom that is added, bare or in a complex, may bond to spectators, and not if one of its ligands is their like. Any other bond to one counts as another species, and so as another step. Whether such a layer would form, or last at a process's temperature, isn't tested here. Each reactant and product is at its lowest found, in a cell of its own with the whole layer. But H2* was sought by landing the free molecule, so a lower form may lie behind a barrier. A path may pass through such a form, and the values still count from the given one.", "the_layer_alone_in_rev-vdW-DF2": {"copies_by_their_bonds": {"C to 1 Mo; C to 2 Mo (×4)": 4}}, "search": "The learned potential PET-MAD began 18 scans and 40 guesses with the bonds half made, tried tops in 112 further arrangements of the spectators, and refined the lowest. DFT tried 3 of its lowest paths, and a lower one may exist. Moves between sites, of the spectators too, are taken to be faster than the step.", "known_errors": ["Against 15 barriers of small molecules on Ru, Rh, Ir and NiAl, derived from measurements (three are those of functionals that match molecular beams, one of them RPBE), the mean absolute error was 0.41 eV (46% of the mean size) in rev-vdW-DF2, 0.50 (55%) in r²SCAN+rVV10, 0.35 (39%) in optB88-vdW and 0.16 (18%) in RPBE. On average rev-vdW-DF2 put the 7 from the gas 0.56 eV (77%) too low, the 5 splittings on the surface 0.29 eV (31%) too low and the 3 recombinations 0.28 eV (22%) too high. In rev-vdW-DF2, 29 differences between them of over 0.2 eV (0.87 on average) were 58% off, and 86% had the right sign. So rev-vdW-DF2 missed our pass mark (0.2 eV and 25%, with differences under 50% off and 85% right in sign). RPBE met it. Trends between faces are barely tested. No measured case had a halogen, a precursor or a large ligand, or was on Mo or a silicide.", "That check is of clean faces. Among spectators only two values were checked, water's binding among O on Ru and CO's barrier to burning among O on Rh (with 0.44 of a layer, against the measured 0.5), and the mean absolute error was 0.18 eV (20% of the mean size) in rev-vdW-DF2, 0.33 (37%) in r²SCAN+rVV10, 0.18 (21%) in optB88-vdW and 0.27 (30%) in RPBE. These are too few for a pass.", "A lower arrangement may exist. A fragment that is no step's reactant has seldom had such a start.", "Of 161 random states and tops on covered faces, a search twice as long from another seed found one lower by over 0.1 eV for 29 (18%), by 1.12 eV at most, and only a higher one for 25. It found one for 1 of the 2 that had none.", "In 14 random cases with no spin in the narrower cells, VASP's r²SCAN+rVV10 gave the saddles' heights over their two ends within 0.008 eV of this program's on average (1.0% of their mean size), and 0.04 eV at worst."], "outcome": "The top is a saddle that was converged on DFT's forces, with a negative curvature along its mode. DFT relaxations from its two sides gave the structures before and after it. Those could stop at 0.05 eV/Å, so either may be a shelf and no true minimum.", "top_above_the_reactants_eV": {"covered": {"rev-vdW-DF2": 0.02, "r²SCAN+rVV10": 0.01, "optB88-vdW": 0.04, "RPBE": 0.03, "range": "0.03 eV, of values near zero (0.03 eV without RPBE)"}}, "top_above_the_free_molecule_eV": {"covered": {"rev-vdW-DF2": -0.42, "r²SCAN+rVV10": -0.52, "optB88-vdW": -0.39, "RPBE": -0.06, "range": "0.46 eV, 132% of their mean size (0.13 eV without RPBE)", "signs": "agree"}, "clean": {"rev-vdW-DF2": -0.33, "r²SCAN+rVV10": -0.45, "optB88-vdW": -0.27, "RPBE": -0.14}}, "top_above_the_products_eV": {"covered": {"rev-vdW-DF2": 0.96, "r²SCAN+rVV10": 1.16, "optB88-vdW": 0.94, "RPBE": 1.02, "range": "0.22 eV, 22% of their mean size (0.22 eV without RPBE)"}, "clean": {"rev-vdW-DF2": 1.08, "r²SCAN+rVV10": 1.18, "optB88-vdW": 1.08, "RPBE": 1.02}}, "reaction_energy_eV": {"covered": {"rev-vdW-DF2": -0.94, "r²SCAN+rVV10": -1.15, "optB88-vdW": -0.9, "RPBE": -0.99, "range": "0.25 eV, 25% of their mean size (0.25 eV without RPBE)", "signs": "agree"}}, "rise_of_the_top_from_the_clean_face_eV": {"rev-vdW-DF2": -0.09, "r²SCAN+rVV10": -0.07, "optB88-vdW": -0.13, "RPBE": 0.08, "range": "0.21 eV, of values near zero (0.06 eV without RPBE)", "signs": "differ, but only by RPBE's"}, "entrance": "PET-MAD pressed the molecule through the layer onto the slab and lifted it off in several ways, and DFT relaxed only the highest point of the lowest one or two, with the height of its centre held and springs that keep its bonds from stretching far, which can raise it. A point whose layer then moved by over 0.8 Å is passed over, so the easiest way in may be lower. It lay 4.6 Å from the slab, and at -0.05 eV against the free molecule in rev-vdW-DF2. So no clear barrier over the gas was seen, but the potential may hide one further in.", "rates": {"about": "By transition-state theory, at kT/h over the highest in free energy of the top and the two sides, with no tunnelling, diffusion or count of equivalent paths. Where two fragments meet, a constant is per site, and is to be multiplied by both coverages. The adsorbate's atoms vibrate harmonically on a rigid slab, with imaginary modes and those under 50 cm⁻¹ raised to that, which understates the entropy of what is loosely bound. They leave out the layer's own vibrations and the entropy of its arrangements.", "°C": [200, 300, 400], "forward": {"rev-vdW-DF2_zero_point_change_to_the_top_eV": -0.08, "rev-vdW-DF2_prefactor_over_the_top_at_300_°C_per_s": "6.5e+12", "log10_rate_constant_per_s": {"rev-vdW-DF2": [13.0, 13.1, 13.1], "r²SCAN+rVV10": [13.0, 13.1, 13.1], "optB88-vdW": [13.0, 13.1, 13.1], "RPBE": [13.0, 13.1, 13.1], "range": [0.0, 0.0, 0.0], "range_without_RPBE": [0.0, 0.0, 0.0]}}, "backward": {"rev-vdW-DF2_zero_point_change_to_the_top_eV": -0.05, "rev-vdW-DF2_prefactor_over_the_top_at_300_°C_per_s": "2.3e+13", "log10_rate_constant_per_s": {"rev-vdW-DF2": [3.2, 5.1, 6.5], "r²SCAN+rVV10": [1.0, 3.3, 4.9], "optB88-vdW": [3.7, 5.5, 6.8], "RPBE": [2.7, 4.7, 6.2], "range": [2.7, 2.2, 1.9], "range_without_RPBE": [2.7, 2.2, 1.9]}}, "from_the_gas": {"about": "Of an ideal gas that is trapped at every collision, and then either leaves or takes this step, on 15 sites a nm². It assumes a free way to where the path begins, which may be a ready hole in the layer, so the real chance may be orders of magnitude lower.", "collisions_per_site_and_s_at_10_Pa": [57000.0, 52000.0, 48000.0], "log10_chance_per_collision_if_the_way_in_is_free": {"rev-vdW-DF2": [0.0, 0.0, 0.0], "r²SCAN+rVV10": [0.0, 0.0, 0.0], "optB88-vdW": [0.0, 0.0, 0.0], "RPBE": [-1.1, -1.0, -1.0], "range": [1.1, 1.0, 1.0], "range_without_RPBE": [0.0, 0.0, 0.0]}}}, "in_rev-vdW-DF2": {"apart": {"H2*": "H to 1 Mo (×2)", "H*": "H to 3 Mo"}, "along_the_path": {"before": {"eV_against_the_top_on_the_structures_mesh": -0.02, "parting_H1–H2_Å": 0.89, "bonded": "H to 1 Mo (×2)"}, "top": {"eV_against_the_top_on_the_structures_mesh": 0.0, "parting_H1–H2_Å": 1.05, "bonded": "H to 1 Mo (×2)"}, "after": {"eV_against_the_top_on_the_structures_mesh": -0.91, "parting_H1–H2_Å": 2.82, "bonded": "H to 2 Mo; H to 3 Mo"}}, "at_the_top": {"bonds_to_the_slab_Å": {"H1–Mo(s)": [1.81], "H2–Mo(s)": [1.83]}, "bader_charge_e": -0.35, "bader_charges_e": {"H1": -0.19, "H2": -0.16}, "work_function_eV": {"the_layer_alone": 3.47, "with_it": 3.58}, "wavenumbers_cm-1": "675i 309 380 485 1585 1658", "to_the_nearest_spectators_Å": ["H1–H(l) 2.35", "H1–H(l) 2.51", "H1–H(l) 2.74"], "structure_Å": "H1 0.00 0.00 1.76; H2 -1.00 0.22 1.51; Mo(s) -0.05 0.13 -0.05; H(l) 1.59 -1.60 2.43; H(l) 1.24 1.98 2.67; H(l) -1.16 -2.28 2.71"}}, "notes": ["Some of the clean face's values are from a cell of another width."], "doubts": ["Some of these results are doubtful; see the notes after them."], "notes_on_the_results": {"doubts": ["In rev-vdW-DF2 2 of 5 starts of H2* didn't stay as they were. The lowest of those became 2 H*, 0.84 eV below the given state, which may be short-lived."]}, "run_times": ["a search for a fragment's layers with the learned potential PET-MAD (190 atoms): 2,971 s on 16 vCPUs (AMD EPYC).", "anneals by molecular dynamics, and relaxations with a learned potential, and not DFT (140 atoms): 164 s on one shared H100.", "relaxations with a learned potential, and not DFT (140 atoms): 1 s on one shared H100.", "rev-vdW-DF2 relaxation of a slab in our DFT code, 4 runs (140 atoms): 162 to 389 s each on 16 vCPUs (AMD EPYC).", "rev-vdW-DF2 single point on a slab in our DFT code, with a search for lower electronic states, 4 runs (140 to 142 atoms): 57 to 584 s each on 16 vCPUs (AMD EPYC).", "a search for a fragment's poses with the learned potential PET-MAD (102 atoms): 205 s on 16 vCPUs (AMD EPYC).", "a search for a step's saddles with the learned potential PET-MAD, 2 runs (102 to 142 atoms): 354 to 1,339 s each on 16 vCPUs (AMD EPYC).", "a search for a fragment's poses among spectators with the learned potential PET-MAD (142 atoms): 666 s on 16 vCPUs (AMD EPYC).", "rev-vdW-DF2 search for a saddle and its ends in our DFT code, with the learned potential PET-MAD choosing the steps (142 atoms): 2,382 s on 16 vCPUs (Intel Xeon).", "r²SCAN+rVV10 single point on a slab in our DFT code, with a search for lower electronic states, 2 runs (140 to 142 atoms): 312 to 674 s each on 16 vCPUs (AMD EPYC, Intel Xeon).", "optB88-vdW single point on a slab in our DFT code, with a search for lower electronic states, 2 runs (140 to 142 atoms): 122 to 139 s each on 16 vCPUs (AMD EPYC, Intel Xeon).", "RPBE single point on a slab in our DFT code, with a search for lower electronic states, 2 runs (140 to 142 atoms): 93 to 441 s each on 16 vCPUs (AMD EPYC, Intel Xeon).", "rev-vdW-DF2 force constants of an adsorbate by finite differences in our DFT code (142 atoms): 346 s on 16 vCPUs (AMD EPYC)."]}